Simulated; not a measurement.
{"formula": "C2H7ClN4S", "space_group": "P2_1/c", "property": "effective masses", "method": {"name": "r²SCAN+rVV10 without spin–orbit coupling or phonons, as the bare bands' conductivity masses, averaged over each edge's carriers at 300 K", "program": "The DFT code and BoltzTraP2 26.3.1"}, "notes": ["A carrier's mass is the harmonic mean over directions.", "The distance to the next band is the least at one k-point, among the states within 0.1 eV of the edge.", "The remaining notes are on the crystal's structure and ground state.", "In a crystal of molecules, the gap in r²SCAN+rVV10 was typically 35 to 45% narrower than by G₀W₀ in our tests."], "values": {"electron_mass_mₑ": 5.8, "electron_masses_by_direction_mₑ": {"at 4° from the normal to the ab plane": 3.5, "along b": 6.0, "at 4° from a": 17}, "electron_density_of_states_mass_mₑ": 5.4, "effective_density_of_conduction_states_at_300_K_per_cm3": 3.2e+20, "conduction_bottom_at": "Γ", "distance_to_the_next_conduction_band_eV": 0.0, "hole_mass_mₑ": 4.6, "hole_masses_by_direction_mₑ": {"at 2° from c": 2.8, "along b": 3.9, "at 2° from the normal to the bc plane": 32}, "hole_density_of_states_mass_mₑ": 6.2, "effective_density_of_valence_states_at_300_K_per_cm3": 3.9e+20, "valence_top_at": "Γ", "distance_to_the_next_valence_band_eV": 0.0}, "structure": {"cell": {"a": 6.499, "b": 6.49, "c": 14.72, "beta": 90.63}, "sites": [["C", "4e", 0.0088, 0.239, 0.0339], ["C", "4e", 0.245, 0.2093, 0.1676], ["H", "4e", 0.1254, 0.7358, 0.0901], ["H", "4e", 0.1408, 0.1972, 0.4119], ["H", "4e", 0.1503, 0.6355, 0.3592], ["H", "4e", 0.2934, 0.6757, 0.4617], ["H", "4e", 0.3113, 0.198, 0.5371], ["H", "4e", 0.4677, 0.2224, 0.7596], ["H", "4e", 0.4821, 0.084, 0.6579], ["N", "4e", 0.007, 0.2161, 0.4461], ["N", "4e", 0.162, 0.6897, 0.424], ["N", "4e", 0.1934, 0.2451, 0.5781], ["N", "4e", 0.4212, 0.2034, 0.6939], ["S", "4e", 0.1104, 0.0503, 0.234], ["Cl", "4e", 0.4931, 0.736, 0.085]], "relaxed_in": "r²SCAN+rVV10", "starting_structure": "a measured one from the Crystallography Open Database"}, "ground_state": {"method": "r²SCAN+rVV10", "program": "dft", "energy_above_hull_meV_per_atom": 52, "magnetic_order": "none"}, "notes_on_the_results": {"notes": ["The remaining notes are on the crystal's structure and ground state.", "Its volume ends 5% smaller than in the measured structure from which it began. The calculation leaves out thermal and zero-point expansion."], "on_the_method": {"known_error": "We have no test on crystals of molecules or on bands as narrow as its electrons' and holes', whose masses depend strongly on the functional, and whose real carriers often hop as small polarons."}}, "run_times": {"this_property": ["r²SCAN+rVV10 single point with band energies, 6 runs (60 atoms, 18 k-points): from 20 s (bands at 19 k-points) to 1.7 min (bands at 320 k-points) on 16 vCPUs (Intel Xeon), summing to 6.7 min.", "BoltzTraP2, band interpolation and Boltzmann transport (60 atoms, 10 bands, 506 irreducible k-points): 11 s on 4 vCPUs (AMD EPYC).", "Together these used 1.8 vCPU-hours."]}}